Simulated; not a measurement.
{"formula": "Y2AgAu4Ga3", "space_group": "P-4m2", "property": "plasma frequency and Fermi velocity", "method": {"name": "r²SCAN", "program": "The DFT code and BoltzTraP2 26.3.1", "known_error": "In our tests on 28 metals, its plasma frequencies missed the measured ones by 13% in the median and were mostly too high, most of all in the magnets Fe and FeSn, at 1.7 and 2.6 times the measured."}, "notes": ["BoltzTraP2 interpolated the bands from 654 irreducible k-points. The sums over the Fermi surface are at 300 K, without spin–orbit coupling. The plasma frequency is Drude's, unscreened. All electrons are taken to have one mean free path λ, which isn't calculated. Correlations that make electrons heavier are left out."], "values": {"plasma_frequency_eV": 5.45, "rms_fermi_velocity_1e5_m_per_s": 6.87, "resistivity_times_mean_free_path_1e-16_ohm_m2": 11.9, "lowest_plasma_frequency_eV": 4.48, "highest_plasma_frequency_eV": 5.87, "resistivity_times_mean_free_path_along_best_axis_1e-16_ohm_m2": 10.1, "resistivity_times_mean_free_path_along_worst_axis_1e-16_ohm_m2": 18.5}, "structure": {"cell": {"a": 4.199, "c": 11.329}, "sites": [["Y", "2g", 0, 0.5, 0.2585], ["Ag", "1a", 0, 0, 0], ["Au", "1c", 0.5, 0.5, 0.5], ["Au", "1d", 0, 0, 0.5], ["Au", "2g", 0, 0.5, 0.8482], ["Ga", "1b", 0.5, 0.5, 0], ["Ga", "2g", 0, 0.5, 0.6314]], "relaxed_in": "r²SCAN", "starting_structure": "a calculated one from the Alexandria database"}, "ground_state": {"method": "r²SCAN", "program": "dft", "energy_above_hull_meV_per_atom": 70, "magnetic_order": "none"}, "notes_on_the_results": {"notes": ["The plasma frequency is 5.87 eV in the ab plane and 4.48 along c, with a root mean square of 5.45. On their own k-mesh, these sums have 0.48 states per eV and atom at the Fermi level.", "The resistivity times λ is 10.1 × 10⁻¹⁶ Ω m² in the ab plane and 18.5 along c, with a harmonic mean of 11.9."]}, "run_times": {"this_property": ["r²SCAN single point with band energies (10 atoms, 256 k-points, bands at 50 k-points): 28 s on 4 vCPUs (AMD EPYC).", "r²SCAN single point with band energies, 6 runs (10 atoms, 256 k-points): from 18 s (bands at 270 k-points) to 35 s (bands at 320 k-points) on 16 vCPUs (AMD EPYC), summing to 2.8 min.", "BoltzTraP2, band interpolation and Boltzmann transport, 4 runs (10 atoms, 8 bands): from 7 s (50 irreducible k-points) to 13 s (654 irreducible k-points) on 4 vCPUs (AMD EPYC), summing to 38 s.", "Together these used 50 vCPU-minutes."]}}